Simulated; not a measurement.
{"formula": "C7H7ClCuNO2", "space_group": "P2_1/c", "property": "band gap", "method": {"name": "HSE06, without phonons or spin–orbit coupling, but for the values that name the coupling", "program": "dft", "known_error": "In our tests on 80 compounds of Cu or Ag, HSE06 missed the measured gap by 0.35 eV on average, and was usually too narrow."}, "notes": ["Coordinates of k are in the reciprocal axes of the conventional cell.", "The remaining notes are on the crystal's structure and ground state.", "r²SCAN binds monovalent Cu in halides too weakly against divalent Cu and the metal, by 0.3 to 0.5 eV for each Cu atom in our tests against measurement. So it makes the real CuCl, CuBr and CuI unstable, and halides with less Cu too stable."], "structure": {"cell": {"a": 3.655, "b": 15.549, "c": 13.325, "beta": 97}, "sites": [["N", "4e", 0.2457, 0.1623, 0.1113], ["H", "4e", -0.0047, 0.2555, 0.8267], ["H", "4e", 0.0729, 0.5942, 0.1784], ["H", "4e", 0.136, 0.1186, 0.7426], ["H", "4e", 0.1776, 0.5492, 0.3015], ["H", "4e", 0.2685, 0.0401, 0.2618], ["H", "4e", 0.4242, 0.23, -0.0063], ["H", "4e", 0.4261, 0.5548, 0.0521], ["Cu", "4e", 0.2536, 0.0551, 0.0321], ["C", "4e", 0.0309, 0.0831, 0.2498], ["C", "4e", 0.0912, 0.2439, 0.2529], ["C", "4e", 0.1279, 0.1657, 0.2039], ["C", "4e", 0.1674, 0.18, 0.7063], ["C", "4e", 0.2884, 0.184, 0.6111], ["C", "4e", 0.3262, 0.236, 0.067], ["C", "4e", 0.3755, 0.1041, 0.5601], ["O", "4e", 0.3166, 0.0332, 0.5964], ["O", "4e", 0.4813, 0.6139, 0.025], ["Cl", "4e", 0.3083, 0.5826, 0.5888]], "relaxed_in": "r²SCAN+rVV10", "starting_structure": "a measured one from the Crystallography Open Database"}, "values": {"band_gap_eV": 2.56, "gap_type": "indirect, but nearly direct", "valence_top_at": "zone-boundary point k = (0.5, 0, 0)", "conduction_bottom_at": "Γ", "least_direct_gap_eV": 2.58, "least_direct_gap_at": "Γ", "band_gap_with_spin_orbit_eV": 2.55}, "ground_state": {"method": "r²SCAN+rVV10", "program": "dft", "energy_above_hull_meV_per_atom": 188, "band_gap_eV": 1.23, "magnetic_order": "none"}, "notes_on_the_results": {"notes": ["The gap with spin–orbit coupling is HSE06's, less the 0.01 eV that the coupling takes from the gap in r²SCAN on this structure.", "The remaining notes are on the crystal's structure and ground state.", "Its volume ends 6% smaller than in the measured structure from which it began. The calculation leaves out thermal and zero-point expansion."]}, "run_times": {"this_property": ["HSE06 single point with band energies (76 atoms, 12 k-points, bands at 7 k-points): 45 s on 32 vCPUs (AMD EPYC).", "r²SCAN single point, 2 runs (76 atoms): 10 s (16 k-points) and 20 s (60 k-points) on 16 vCPUs (AMD EPYC).", "r²SCAN single point with band energies, 3 runs (76 atoms, 16 k-points): from 14 s (bands at 29 k-points) to 42 s (bands at 81 k-points) on 16 vCPUs (AMD EPYC), summing to 72 s.", "r²SCAN+SOC single point with band energies (76 atoms, 16 k-points, with a search for the band edges over many further k-points): 38 s on 16 vCPUs (AMD EPYC).", "Together these used 61 vCPU-minutes.", "Of these, the runs added for a study of the band edges with spin–orbit coupling (methods run: r²SCAN, r²SCAN+SOC) used 37 vCPU-minutes.", "A calculation may also rest on runs that weren't added for it."]}}